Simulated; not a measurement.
{"property": "core-level binding energies and their shifts (XPS)", "surface": "bare NiSi(010), in the setting Pnma, whose b is the shortest axis", "species": "GeCl4 (germanium tetrachloride), after a reaction on the surface. It is split into Cl3Ge (bonded to the surface's Ni and Si) and Cl (bonded to the surface's Si). Within the adsorbate 1 Ge–Cl bond opened.", "structure_from": "r²SCAN+rVV10 in our DFT code relaxed it, after a search with a learned potential. That search was for the whole adsorbate and met this product on the way, so other products may lie lower, and the barrier to it wasn't calculated. In that functional it lies at -3.54 eV from the clean slab and the free adsorbate.", "series": ["Core levels of the products of the adsorption of the compounds MCl4 on bare NiSi(010), in the setting Pnma, whose b is the shortest axis, changing the central atom M", "Core levels of the products of the adsorption of GeCl4 on bare silicides and aluminides, changing the compound"], "slab": "The slab was cut from the bulk crystal, with 5 atomic layers. The lowest 2 are held at the bulk's places. Here its cell has 40 Ni, 40 Si, Ge and 4 Cl in all, on 1.13 nm², which makes 0.89 of the added species per nm². This five-layer slab takes a (1×2) distortion of up to 0.5 Å, which is calculated and not a measured one, and an adsorbate can change it. The clean face is metastable, as a rearranged form of a slab of 80 atoms lies about 0.1 eV lower in r²SCAN+rVV10.", "definition": "A binding energy is the energy that takes one electron out of that atom's core shell, with the other electrons relaxed and the nuclei held, as in the main line of an X-ray photoelectron spectrum (XPS). It counts from the Fermi level. For a shift from a gas, the clean face's work function is added. A shift is this line less the other, so that a positive one is a higher binding energy. Its initial-state part is the change in the depth of the shell's Kohn–Sham level without a hole, and its final-state part is the rest, which is negative where the hole is better screened. Satellites, multiplets and vibrations are left out.", "method": "Plane-wave PAW DFT in VASP 6.6.1, in r²SCAN, RPBE and PBEsol, all on that one structure, with a cutoff of 450 eV, real-space projectors, Gaussian smearing of 0.15 eV, a shifted 3×3 mesh, and the Coulomb kernel cut off across the vacuum. The PAW files are Ni, Si_GW, Ge_d and Cl_GW. Each energy is the difference of two self-consistent total energies, with and without the hole (ΔSCF). The hole is spherical and has no spin, and the rest of the core is frozen. The runs have no spin. The electron goes to the Fermi level. Our own classical correction, for a charge and its mirror image with the calculated dipole, takes out the repulsion of the hole's periodic images. Ge's 3d shell is in the valence, so a hole in its 3p shell stands in for one in 3d. Charges are Bader's, from critic2, and count the hole's own. They're only a rough guide to a shift, since a hole makes its atom's basin swell, and the border between two atoms of one element moves easily. So a species' gain of Bader electrons overstates what the hole draws from the slab, most of all where its atom is bonded to the surface. A bond here is a distance within about 0.4 Å of the sum of two covalent radii.", "scale": "The calculation gives only differences, so each functional is made to match one measured line of each element, which no shift depends on: Ge 3d5/2 at 36.85 eV in GeH4 gas (our estimate from the unresolved doublet's 36.9 eV in Perry and Jolly, 1973, on a later calibration); Cl 2p3/2 at 207.39 eV in HCl gas (as given by Beach, 1985); Ni 2p3/2 at 852.8 eV from the Fermi level in NiAl (as given by Hsu et al., 1988); Si 2p3/2 at 107.1 eV in SiH4 gas (our estimate from the 107.3 eV that Ozaki et al., 2016 give for Si 2p, which we take for the doublet's centre).", "known_errors": "Our lab check was on faces of metals, clean and with atoms or small molecules. r²SCAN missed 19 measured shifts of the substrate's own top atoms by 0.07 eV on average, or 20% of their mean size (RPBE by 0.06 eV and PBEsol by 0.06 eV), and by 0.1 at most, and had the right sign in 15 of the 15 of 0.2 eV or more. It missed 34 binding energies by 0.20 eV on average, or 0.05% (RPBE by 0.26 eV and PBEsol by 0.27 eV), and by 0.7 at most. In a change of those from one species or surface to another it missed by 0.29 eV, or 23% of the changes' mean size. That met our own marks. It had no case like this one, with such a species on this sort of substrate, so these values' errors may be larger. The scale of Ni is set in a metallic crystal, and carries over to other materials less well. On such scales r²SCAN's binding energies of gases were off from measurements by -0.1 to +0.1 eV for Sn, -1.2 to -0.3 eV for Ti, -1.1 to -0.3 eV for Cr, +0.3 to +0.4 eV for Fe and +0.2 to +0.9 eV for Co (at most 0.3%), and no other element was tested. A distance between such a line and another element's has that error too, and shifts between like compounds should be surer. On the molecules by which we chose the PAW files, r²SCAN's shifts differed on average from those of all-electron PySCF, whose whole core relaxes, by 0.04 eV for Ge (1%; 5 molecules; 0.10 eV in the final-state part alone), 0.09 eV for Cl (3%; 7 molecules; 0.03 eV in the final-state part alone), 0.08 eV for Ni (8%; 3 molecules; 0.23 eV in the final-state part alone) and 0.18 eV for Si (7%; 6 molecules; 0.11 eV in the final-state part alone). In tests on Al, Cu or Ru, a line moved by 0.02 eV on average and 0.07 at most with the holes twice as far apart, at the same coverage (6 holes, in PBEsol); by 0.01 eV on average and 0.02 at most with a finer k-mesh (6 holes, in PBEsol); by 0.04 eV on average and 0.14 at most with a cutoff of 600 eV and exact projectors (6 holes, in r²SCAN). At the top of a tall species the holes' distance moved one by 0.11 eV. No thicker slab of a metal was tested. No shift of a surface species from a free molecule was checked against measurements, and such a one also has the error of the face's vacuum level. The lines are for this coverage, and include the field of the species in the other cells. In three PBEsol tests outside metals, a quarter of the coverage moved a line by 0.14 to 0.37 eV, or 14 to 27% of the species' change to the vacuum level. A line also depends on its structure: bonds 0.02 Å shorter moved one molecule's Hf 4f by 0.22 eV.", "substrate": {"about": "Its own lines are of a hole in a supercell of 96 atoms of the bulk crystal, at the slab's calculated lattice. The scales' crystals have lattices of their own, so even a pure metal's line can differ a little from the one that sets its scale.", "binding_energy_eV": {"Ni 2p3/2": {"r²SCAN": 853.74, "RPBE": 853.68, "PBEsol": 853.66}, "Si 2p3/2": {"r²SCAN": 99.57, "RPBE": 99.68, "PBEsol": 99.77}}, "clean_face's_work_function_eV": {"r²SCAN": 4.72, "RPBE": 4.54, "PBEsol": 4.73}, "work_function_with_the_species_in_r²SCAN_eV": 4.97}, "lines": [{"line": "Ge 3d5/2", "atom": "Ge1", "which_is": "Ge in Cl2Ge, bonded to 2 Cl, and to Ni of the surface", "atoms_like_it_with_itself": 1, "bond_lengths_ang": {"Cl": [2.16, 2.6], "surface Ni": [2.27]}, "height_over_the_clean_face's_outermost_heavy_atom_ang": 2.1, "binding_energy_eV": {"r²SCAN": 30.43, "RPBE": 30.47, "PBEsol": 30.42}, "shifts": [{"from": "free GeCl4's Ge bonded to 4 Cl", "eV": {"r²SCAN": -4.27, "RPBE": -4.22, "PBEsol": -4.11}, "initial-state_part_in_r²SCAN_eV": -1.15, "final-state_part_in_r²SCAN_eV": -3.12}], "in_r²SCAN": {"bader_charge_without_and_with_the_hole_e": [1.03, 0.85], "species'_gain_of_bader_electrons_with_the_hole": 1.03, "correction_for_the_hole's_images_already_included_eV": 0.0}}, {"line": "Cl 2p3/2", "atom": "Cl2", "which_is": "Cl, bonded to Si of the surface", "atoms_like_it_with_itself": 1, "bond_lengths_ang": {"surface Si": [2.12]}, "height_over_the_clean_face's_outermost_heavy_atom_ang": 2.0, "binding_energy_eV": {"r²SCAN": 198.64, "RPBE": 198.64, "PBEsol": 198.66}, "shifts": [{"from": "free GeCl4's Cl bonded to Ge", "eV": {"r²SCAN": -3.16, "RPBE": -3.23, "PBEsol": -3.11}, "initial-state_part_in_r²SCAN_eV": -0.7, "final-state_part_in_r²SCAN_eV": -2.46}], "in_r²SCAN": {"bader_charge_without_and_with_the_hole_e": [-0.76, -0.09], "species'_gain_of_bader_electrons_with_the_hole": 0.46, "correction_for_the_hole's_images_already_included_eV": -0.01}}, {"line": "Cl 2p3/2", "atom": "Cl3", "which_is": "Cl, bonded to Si of the surface", "atoms_like_it_with_itself": 1, "bond_lengths_ang": {"surface Si": [2.18]}, "height_over_the_clean_face's_outermost_heavy_atom_ang": 2.1, "binding_energy_eV": {"r²SCAN": 199.06, "RPBE": 199.03, "PBEsol": 199.06}, "shifts": [{"from": "free GeCl4's Cl bonded to Ge", "eV": {"r²SCAN": -2.74, "RPBE": -2.84, "PBEsol": -2.72}, "initial-state_part_in_r²SCAN_eV": 0.01, "final-state_part_in_r²SCAN_eV": -2.75}], "in_r²SCAN": {"bader_charge_without_and_with_the_hole_e": [-0.69, -0.09], "species'_gain_of_bader_electrons_with_the_hole": 0.55, "correction_for_the_hole's_images_already_included_eV": -0.01}}, {"line": "Cl 2p3/2", "atom": "Cl4", "which_is": "Cl in Cl2Ge, bonded to Ge, and to Si of the surface", "atoms_like_it_with_itself": 1, "bond_lengths_ang": {"Ge": [2.6], "surface Si": [2.2]}, "height_over_the_clean_face's_outermost_heavy_atom_ang": 2.2, "binding_energy_eV": {"r²SCAN": 199.14, "RPBE": 199.11, "PBEsol": 199.12}, "shifts": [{"from": "free GeCl4's Cl bonded to Ge", "eV": {"r²SCAN": -2.66, "RPBE": -2.76, "PBEsol": -2.65}, "initial-state_part_in_r²SCAN_eV": 0.15, "final-state_part_in_r²SCAN_eV": -2.81}], "in_r²SCAN": {"bader_charge_without_and_with_the_hole_e": [-0.68, -0.08], "species'_gain_of_bader_electrons_with_the_hole": 0.56, "correction_for_the_hole's_images_already_included_eV": -0.01}}, {"line": "Cl 2p3/2", "atom": "Cl5", "which_is": "Cl in Cl2Ge, bonded to Ge", "atoms_like_it_with_itself": 1, "bond_lengths_ang": {"Ge": [2.16]}, "height_over_the_clean_face's_outermost_heavy_atom_ang": 4.2, "doubt": "The hole draws much of an electron from the slab, although it lies over 4 Å above the surface. That state may be weak in a spectrum, whose main line would then lie higher.", "binding_energy_eV": {"r²SCAN": 198.77, "RPBE": 198.76, "PBEsol": 198.73}, "shifts": [{"from": "free GeCl4's Cl bonded to Ge", "eV": {"r²SCAN": -3.03, "RPBE": -3.11, "PBEsol": -3.04}, "initial-state_part_in_r²SCAN_eV": -0.52, "final-state_part_in_r²SCAN_eV": -2.51}], "in_r²SCAN": {"bader_charge_without_and_with_the_hole_e": [-0.51, 0.05], "species'_gain_of_bader_electrons_with_the_hole": 0.7, "correction_for_the_hole's_images_already_included_eV": -0.09}}, {"line": "Ni 2p3/2", "atom": "Ni6", "which_is": "surface Ni bonded to 4 Si, and to Ge of the species", "atoms_like_it_with_itself": 1, "bond_lengths_ang": {"Si": [2.27, 2.27, 2.29, 2.4], "species Ge": [2.27]}, "height_over_the_clean_face's_outermost_heavy_atom_ang": 0.1, "binding_energy_eV": {"r²SCAN": 853.4, "RPBE": 853.34, "PBEsol": 853.33}, "shifts": [{"from": "the substrate's own line", "eV": {"r²SCAN": -0.34, "RPBE": -0.34, "PBEsol": -0.34}, "initial-state_part_in_r²SCAN_eV": -0.38, "final-state_part_in_r²SCAN_eV": 0.04}], "in_r²SCAN": {"bader_charge_without_and_with_the_hole_e": [-0.53, -0.14], "correction_for_the_hole's_images_already_included_eV": 0.0}}, {"line": "Si 2p3/2", "atom": "Si7", "which_is": "surface Si bonded to 4 Ni and Si, and to Cl of the species", "atoms_like_it_with_itself": 3, "bond_lengths_ang": {"Ni": [2.24, 2.33, 2.38, 2.39], "Si": [2.49], "species Cl": [2.2]}, "height_over_the_clean_face's_outermost_heavy_atom_ang": 0.0, "binding_energy_eV": {"r²SCAN": 99.92, "RPBE": 99.97, "PBEsol": 100.08}, "shifts": [{"from": "the substrate's own line", "eV": {"r²SCAN": 0.35, "RPBE": 0.3, "PBEsol": 0.31}, "initial-state_part_in_r²SCAN_eV": 0.28, "final-state_part_in_r²SCAN_eV": 0.07}], "in_r²SCAN": {"bader_charge_without_and_with_the_hole_e": [0.75, -0.02], "range_of_the_like_atoms'_initial-state_shifts_from_this_one_eV": [-0.01, 0.06], "correction_for_the_hole's_images_already_included_eV": 0.0}}], "agreement_of_the_functionals": {"shifts_whose_sign_they_agree_on": 7, "shifts_whose_sign_they_disagree_on": 0, "their_mean_span": "0.09 eV, or 4% of the shifts' mean size"}, "clean_face's_top_atoms'_binding_energies_in_r²SCAN_eV": ["Si bonded to 4 Ni and Si, 0.0 Å deep: 98.99", "Ni bonded to 4 Si, 0.0 Å deep: 852.90", "Si bonded to 5 Ni, 0.0 Å deep: 99.49", "Ni bonded to 5 Si, 0.1 Å deep: 852.82", "Ni bonded to 6 Si, 1.4 Å deep: 853.49", "Si bonded to 6 Ni and Si, 1.7 Å deep: 99.35", "Ni bonded to 6 Si, 2.0 Å deep: 853.55"], "structure": {"about": "In Å, with z along the outward normal. The atoms with lines are numbered, and the rest of the species and the slab's nearest atoms follow.", "cell_ang": [[10.179, 0.0, 0.0], [0.0, 11.095, 0.0], [0.0, 0.0, 21.0]], "atoms": ["Ge1 0.00 0.00 0.00", "Cl2 3.20 1.04 -0.04", "Cl3 0.28 2.65 0.06", "Cl4 -2.44 0.88 0.09", "Cl5 0.12 -0.38 2.12", "Ni6 0.68 -0.89 -1.97", "Si7 -2.77 0.49 -2.04", "Si 2.47 0.50 -1.95", "Si -0.17 3.24 -1.98", "Ni -4.45 -0.99 -2.10", "Si 1.63 -1.91 -3.76", "Si -0.81 -0.04 -3.49", "Ni -4.30 1.58 -3.41", "Ni -1.74 2.15 -3.40", "Ni -1.83 -1.71 -2.23", "Si -0.04 -3.18 -2.15", "Ni 3.24 -1.74 -2.22", "Ni 0.82 1.57 -3.41", "Si -3.43 -1.93 -3.79", "Si -2.68 1.07 -5.25", "Ni 0.72 -0.46 -5.30", "Si -5.26 3.27 -2.10", "Si -5.92 -0.06 -3.51"]}, "run_times": ["the ground state of a slab in VASP, in PBEsol and then RPBE and then r²SCAN (85 atoms): 1,907 s on 16 vCPUs (AMD EPYC).", "a core hole of a slab in VASP, in PBEsol and then RPBE and then r²SCAN, 7 runs (85 atoms): 1,680 to 2,826 s each on 16 vCPUs (AMD EPYC)."]}